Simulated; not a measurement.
{"formula": "BaPdAl4", "space_group": "Cmcm", "property": "electric field gradients and quadrupole couplings", "method": {"name": "r²SCAN", "program": "our DFT code", "known_error": "In our tests on 74 crystals, 83 quadrupole couplings of various elements lay typically 10% from the measured ones, and within 25% four times in five, though small ones can be far off."}, "notes": ["The gradients are for atoms at rest. Vzz is the tensor's principal value of largest size. A coupling is the size of eQVzz/h, for the isotope's tabulated quadrupole moment Q (Stone, IAEA, INDC(NDS)-0833, 2021). A site's number counts its element's sites in the structure's order.", "The gradient at Pd is what is left of large parts that cancel. In our repeats of gradients over 0.3 × 10²¹ V/m² that passed our other checks, our DFT code's and VASP's sizes differed by over a quarter at 3 of 36 sites of Pd and 12 of 55 of Pt."], "caution": "Some of these results are doubtful; see the notes after them.", "values": {"sites": {"Ba": {"Vzz_1e21_V_per_m2": 7.48, "asymmetry": 0.67, "isotope": "137Ba", "quadrupole_coupling_size_MHz": 42.7, "highest_NQR_line_MHz": 22.9}, "Pd": {"Vzz_1e21_V_per_m2": -1.8, "asymmetry": 0.11, "isotope": "105Pd", "quadrupole_coupling_size_MHz": 28.7, "highest_NQR_line_MHz": 8.6}, "Al1": {"Vzz_1e21_V_per_m2": 1.13, "asymmetry": 0.83, "Vzz_axis": "at 51° to its shortest bond (to Al)", "isotope": "27Al", "quadrupole_coupling_size_MHz": 4.02, "highest_NQR_line_MHz": 1.09}, "Al2": {"Vzz_1e21_V_per_m2": -3.06, "asymmetry": 0.2, "Vzz_axis": "along b (towards a neighbouring Pd)", "isotope": "27Al", "quadrupole_coupling_size_MHz": 10.8, "highest_NQR_line_MHz": 3.22}, "Al3": {"Vzz_1e21_V_per_m2": 2.41, "asymmetry": 0.64, "Vzz_axis": "along b", "isotope": "27Al", "quadrupole_coupling_size_MHz": 8.54, "highest_NQR_line_MHz": 2.4}}}, "structure": {"cell": {"a": 4.365, "b": 16.808, "c": 6.959}, "sites": [["Ba", "4c", 0, 0.3838, 0.25], ["Pd", "4c", 0, 0.7221, 0.25], ["Al", "4a", 0, 0, 0], ["Al", "4c", 0, 0.5769, 0.25], ["Al", "8f", 0, 0.1923, 0.058]], "relaxed_in": "r²SCAN", "starting_structure": "a guess, made by putting other elements into a known structure and scaling its cell"}, "ground_state": {"method": "r²SCAN", "program": "our DFT code", "energy_above_hull_meV_per_atom": 138, "magnetic_order": "none"}, "notes_on_the_results": {"notes": ["By Löwdin's projections, Al1's p orbital along the axis of Vzz holds 0.60 electrons, and the two across it 0.67 each on average; Al2's p orbital along the axis of Vzz holds 0.73 electrons, and the two across it 0.59 each on average; Al3's p orbital along the axis of Vzz holds 0.62 electrons, and the two across it 0.74 each on average. These counts move charge from anions to cations, so they compare only between sites with like neighbours, and to about 0.03 electron. In our tests an imbalance of under 0.2 electron followed the gradient poorly.", "At Ba and Pd, a coarser mesh of k-points may change the gradient by up to a quarter, or by 0.04 × 10²¹ V/m² where it is small.", "Where the asymmetry is near 1, Vzz's sign and axis say little."]}, "run_times": {"this_property": ["Our DFT code, r²SCAN single point with electric field gradients, 2 runs (12 atoms): 6 s (360 k-points) and 15 s (756 k-points) on 16 vCPUs.", "Our DFT code, r²SCAN single point (12 atoms, 360 k-points): 17 s on 16 vCPUs (Intel Xeon).", "Together these used 10 vCPU-minutes."]}}